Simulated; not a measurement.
{"formula": "In2Sn4Bi", "space_group": "Cmmm", "property": "orbital make-up of the electronic states", "method": {"name": "r²SCAN, with Löwdin's projections of the states", "program": "our DFT code", "known_error": "In our tests on 61 crystals, our DFT code and VASP agreed within 0.05 eV on a centre and 1 point on a share nine times in ten, but another choice of orbitals often changes a share by 10 to 60% of itself, and typically moves a centre by 0.1 eV, or by 0.3 for an early metal's d and 0.7 for a metal's p."}, "notes": ["Our DFT code projects the states on free atoms' orbitals, made orthogonal by Löwdin's method, and our own script averages over energy, so counts and shares are approximate.", "A shell's centre is the mean energy of the middle 80% of its filled states, over all its element's atoms, and its marks are the means around their 10% and 90% points. Its count includes its share of the bonds, so a formally empty shell has one too.", "Energies are from the Fermi level, and states are counted down to −17 eV. A shell may have gaps between its marks, so its centre is a mean and needn't be a level. Weight in a distant band can pull a mark far out, and the centre too.", "Densities of states are of both spins, and are converged to about 5%, except beside narrow peaks and in dips. Those at the Fermi level are averaged over about 0.1 eV, so beside a steep edge they take in its tail.", "The rest of the states lies in shells that aren't named, such as most elements' outer s, or in no orbital, as between the atoms.", "These states are calculated without spin–orbit coupling, which would split Bi 6p, In 5p and Sn 5p.", "The remaining notes are on the crystal's structure and ground state.", "r²SCAN puts grey tin, the reference for Sn, about 0.1 eV per atom too far below white tin, the metal (against the real difference in Mehl et al., arXiv:2010.07168). So a metal's formation energy can be about 0.1 eV too high for each Sn atom, as our fit to measured intermetallics also finds, with a wide scatter. That changes its energy above the hull only where elemental Sn is a competing phase."], "values": {"filled_shells": {"In 5s": {"electrons_per_atom": 1.3, "centre_eV": -4.71, "lower_mark_eV": -8.4, "upper_mark_eV": -1.2}, "In 5p": {"electrons_per_atom": 1.7, "centre_eV": -3.62, "lower_mark_eV": -8.5, "upper_mark_eV": -0.5}, "Sn 5s": {"electrons_per_atom": 1.7, "centre_eV": -6.54, "lower_mark_eV": -9.7, "upper_mark_eV": -1.9}, "Sn 5p": {"electrons_per_atom": 2.3, "centre_eV": -3.19, "lower_mark_eV": -8.5, "upper_mark_eV": -0.6}, "Bi 6s": {"electrons_per_atom": 1.9, "centre_eV": -10.88, "lower_mark_eV": -12.5, "upper_mark_eV": -5.3}, "Bi 6p": {"electrons_per_atom": 3.0, "centre_eV": -2.87, "lower_mark_eV": -7.5, "upper_mark_eV": -0.5}}, "states_at_the_fermi_level_per_eV_per_atom": 0.53, "mean_states_per_eV_per_atom_in_ranges_from_the_fermi_level": {"−1.5 to 0 eV": 0.51, "−0.3 to 0 eV": 0.5, "0 to 0.3 eV": 0.52, "0 to 1.5 eV": 0.54}, "shares_at_the_fermi_level_percent": {"Sn 5p": 46, "In 5p": 19, "Bi 6p": 16, "Sn 5s": 9, "In 5s": 7, "Bi 6s": 1, "the rest": 3}, "states_at_the_fermi_level_per_eV_per_atom_of_its_element": {"In 5s": 0.12, "In 5p": 0.34, "Sn 5s": 0.085, "Sn 5p": 0.42, "Bi 6s": 0.031, "Bi 6p": 0.61}}, "structure": {"cell": {"a": 3.433, "b": 28.98, "c": 4.005}, "sites": [["In", "4i", 0, 0.2054, 0], ["Sn", "4i", 0, 0.0747, 0], ["Sn", "4j", 0, 0.3577, 0.5], ["Bi", "2c", 0.5, 0, 0.5]], "relaxed_in": "r²SCAN", "starting_structure": "a calculated one from the Alexandria database"}, "ground_state": {"method": "r²SCAN", "program": "our DFT code", "energy_above_hull_meV_per_atom": 204, "magnetic_order": "none"}, "notes_on_the_results": {"notes": ["Within 1.5 eV of the Fermi level the density of states, per eV and atom and averaged over about 0.1 eV, is highest (0.58) at +1.30 eV. Within 1.5 eV of the Fermi level it is lowest (0.46) at −1.30 eV."]}, "run_times": {"this_property": ["Our DFT code, r²SCAN single point with density of states (7 atoms, 900 k-points, 5,776-point k-mesh for the density of states): 1.8 min on 16 vCPUs (Intel Xeon)."]}}